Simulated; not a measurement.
{"formula": "HfO2", "crystal": "monoclinic HfO2", "space_group": "P2_1/c", "property": "how much a point defect lowers the lattice thermal conductivity", "of": {"defect": "Ca on Hf's site", "site": "4e (0.2237, 0.0417, 0.2922)", "charge": -2, "unpaired_electrons": 0, "guest's_distance_from_that_site_in_r²SCAN_Å": 0.05, "masses_amu": {"Ca": 40.1, "Hf": 178.5}, "1e20_per_cm3_as_percent_of_the_atoms": 0.11}, "series": ["Defects on Hf's site in monoclinic HfO2, at a charge of −2, as scatterers of heat", "Ca on Hf's site in monoclinic HfO2, at each charge, as a scatterer of heat", "Ca on Hf's site in different crystals, at a charge of −2, as a scatterer of heat"], "method": {"programs": "VASP 6.6.1 for the forces, phono3py 4.13 for three-phonon scattering and the Boltzmann equation, FourPhonon 1.3 for four-phonon scattering, and our own scripts for the sum over the three lowest branches, isotope scattering (by Tamura's formula), relaxations, force constants and T-matrix", "steps": ["The defect's spin and starting structure were taken from a separate search of ours in VASP, among several structures. By that search's energies in r²SCAN, set against HSE06's band edges, this is its stable charge for Fermi levels from 1.18 to 5.68 eV above the valence-band top, in a gap of 5.68 eV.", "It was relaxed in r²SCAN in supercells of 72 and 144 sites, and from r²SCAN's structure in HSE06 and in PBEsol in 72, each at that method's own lattice constants, in a uniform background charge. Its distances and stretching constants are given for the large supercell in r²SCAN, and for the small one in the other two.", "In each of those, force constants were calculated for the guest and its first neighbours, and for any far-moved or spin-bearing atoms and their neighbours, by moves of ±0.02 Å, with symmetry used for equivalent atoms. In r²SCAN's small supercell that was done for the nearest 14 atoms, out to about the second neighbours, and every method takes the outer ones' part from there. HSE06 and PBEsol take the change from the small supercell to the large one from r²SCAN. Further out, to about 9 Å, the change in the force constants comes from the defect's strain and the pure crystal's third-order constants.", "Each phonon's rate of scattering is the T-matrix's, which holds to all orders for one defect in an endless crystal (after Mingo and others, 2010). It's averaged over the defect's orientations, multiplied by the concentration, and added to the phonon's other rates. A rate that is given for a frequency is a weighted mean over the phonons within about 12% of it, each scaled to it as the fourth power (or within about 20% and as the square, for the pure crystal's). So near a sharp resonance it can be far from the rate at that very frequency. Mass and bonds interfere, so their separate parts don't add up to the whole. A resonance here is a frequency at which one scattering channel's phase shift rises through an odd multiple of π/2, where that channel scatters as strongly as it can. It may be sharp or very broad, and is counted only if the shift goes on by at least 0.1π before it falls back. The shifts are found with the crystal's spectrum smoothed over about 0.2% of its highest frequency, so a resonance that needs a sharper feature of that spectrum, such as a flat band's edge, isn't counted. In 200 tests on coarser grids of frequencies and wavevectors, 96% gave the same result within 3%. In the others the lowest resonance moved by up to 60%, or was found on only one grid.", "The pure crystal was relaxed in each method, at 0 K and with no thermal expansion. HSE06's was relaxed in r²SCAN with the hybrid's change in the forces and stress added, as found in a supercell of 72 atoms.", "Its harmonic force constants come from moving each atom by ±0.02 Å, in r²SCAN in a supercell of 144 atoms. HSE06's and PBEsol's are those, plus the method's own difference from r²SCAN in 72 atoms. Each supercell has one k-point, away from Γ, and a cutoff of 420 eV. The dipoles' long-range part has VASP's Born charges in PBEsol, and the electronic permittivity in r²SCAN from our DFT code. It's multiplied by 1.03 in HSE06 and 0.92 in PBEsol, as fitted to their distant force constants.", "Its third- and fourth-order constants were fitted to the forces in small, randomly shaken supercells, in r²SCAN and in PBEsol. HSE06 has no fit of its own. It takes r²SCAN's, with the third order multiplied by 1.02, the ratio of the two methods' cubic forces in one shaken supercell.", "The conductivity is the lattice's alone, with three-phonon, four-phonon and natural isotope scattering, and is a mean over directions unless one is named. Relaxation times were summed over a mesh of 2,197 wavevectors, except in the three lowest branches, which our own script summed over 6,000 distinct ones that crowd towards Γ. There the three- and four-phonon rates are interpolated, with the three-phonon ones near Γ calculated on meshes two and four times as fine. For longer waves than were calculated, both are taken to fall as the square of the frequency. What the full solution of the Boltzmann equation adds to the relaxation times' result was taken from a mesh of 125 wavevectors, and the tunnelling between branches was added."], "known_error": "This method missed our pass mark against measurements at 300 K. For 11 impurities that give few free carriers, r²SCAN's added thermal resistivity is typically off by a factor of 1.6, either way, where the mark was 1.5. The worst three are off by 2.5 to 3, and the conductivity itself typically by 22%. Of 21 pairs of their samples that differ clearly, 15 are in the right order. A twelfth impurity gave no result. No oxide is in that check. It's much worse for dopants that give free carriers. For five in Si, 3C-SiC and GaN, the measured added resistivity is typically four times r²SCAN's, and can be far more, probably because the carriers' own scattering is left out. So these values aren't those of a crystal with that many free carriers. The change in the force constants is cut off beyond the nearest atoms, in every method alike. Against r²SCAN's own forces for a frozen sound wave, on ten dopants, that put the bonds' part of the scattering off by about 10% in the middle of the acoustic band, and by a typical factor of 1.5 (2.7 at worst) at the lowest frequencies tested, either way. Against published calculations of 12 defects, r²SCAN's added resistivity is within 40% for nine. For three shallow dopants it's about two to four times smaller than theirs, which we haven't explained."}, "results": {"r²SCAN": {"mean_conductivity_at_300_K_without_free_carriers_W_per_m_K": {"pure": 13.1, "1e17 per cm³": 13.1, "1e18 per cm³": 13.1, "1e19 per cm³": 12.9, "1e20 per cm³": 11.6, "1e21 per cm³": 7.21}, "defects_per_cm3_that_lower_it_by": {"a tenth": 8.3e+19, "half": "over 1e21"}, "with_1e20_defects_per_cm3": {"fall_at_300_K_percent": 12, "added_thermal_resistivity_at_300_K_m_K_per_kW": 10, "conductivity_at_300_K_with_part_of_the_scattering_W_per_m_K": {"the change of mass alone": 12.3, "the change of the bonds alone": 11.7}, "other_conductivities_W_per_m_K": {"along a, at 300 K": {"pure": 13.1, "with_defects": 11.6}, "along b, at 300 K": {"pure": 14.9, "with_defects": 13.2}, "across a and b, at 300 K": {"pure": 11.2, "with_defects": 9.91}, "at 200 K": {"pure": 21.7, "with_defects": 17.7}, "at 400 K": {"pure": 9.51, "with_defects": 8.73}, "at 600 K": {"pure": 6.32, "with_defects": 6.0}, "with boundaries that limit free paths to 20 nm, at 300 K": {"pure": 5.41, "with_defects": 4.83}, "with boundaries that limit free paths to 100 nm, at 300 K": {"pure": 8.42, "with_defects": 7.34}, "with boundaries that limit free paths to 1000 nm, at 300 K": {"pure": 11.4, "with_defects": 9.92}}, "below_which_half_of_the_heat_is_carried_by_relaxation_times_at_300_K": {"frequency_THz": {"pure": 2.3}, "free_path_nm": {"pure": 41}}, "mean_scattering_rates_of_phonons_at_300_K_per_ns": {"1.5 THz": {"by_the_defects": 2.0, "by_their_mass_alone": 0.62, "by_their_bonds_alone": 1.9, "in_the_pure_crystal": 40}, "2 THz": {"by_the_defects": 5.7, "by_their_mass_alone": 1.9, "by_their_bonds_alone": 6.6, "in_the_pure_crystal": 61}, "3 THz": {"by_the_defects": 28, "by_their_mass_alone": 11, "by_their_bonds_alone": 30, "in_the_pure_crystal": 120}, "4 THz": {"by_the_defects": 65, "by_their_mass_alone": 36, "by_their_bonds_alone": 46, "in_the_pure_crystal": 180}, "6 THz": {"by_the_defects": 88, "by_their_mass_alone": 50, "by_their_bonds_alone": 74, "in_the_pure_crystal": 330}, "8 THz": {"by_the_defects": 91, "by_their_mass_alone": 23, "by_their_bonds_alone": 79, "in_the_pure_crystal": 670}}}, "lowest_resonance": {"frequency_THz": 4.5}, "the_guest's_neighbours": [{"to": "1 O", "distance_Å": 2.2, "stretching_constant_eV_per_Å2": 5.3}, {"to": "1 O", "distance_Å": 2.2, "stretching_constant_eV_per_Å2": 4.9}, {"to": "1 O", "distance_Å": 2.26, "stretching_constant_eV_per_Å2": 3.9}, {"to": "1 O", "distance_Å": 2.32, "stretching_constant_eV_per_Å2": 2.5}, {"to": "2 O", "distance_Å": 2.35, "stretching_constant_eV_per_Å2": 2.1}, {"to": "1 O", "distance_Å": 2.39, "stretching_constant_eV_per_Å2": 1.4}], "Hf's_neighbours_in_the_pure_crystal": [{"to": "1 O", "distance_Å": 2.03, "stretching_constant_eV_per_Å2": 7.6}, {"to": "1 O", "distance_Å": 2.04, "stretching_constant_eV_per_Å2": 6.7}, {"to": "2 O", "distance_Å": 2.13, "stretching_constant_eV_per_Å2": 4.0}, {"to": "1 O", "distance_Å": 2.15, "stretching_constant_eV_per_Å2": 3.6}, {"to": "1 O", "distance_Å": 2.22, "stretching_constant_eV_per_Å2": 0.2}, {"to": "1 O", "distance_Å": 2.24, "stretching_constant_eV_per_Å2": 1.1}], "principal_stiffnesses_against_moving_that_atom_alone_eV_per_Å2": {"Ca": [12.7, 15.1, 16.3], "Hf in the pure crystal": [23.6, 24.7, 25.1]}}, "HSE06": {"mean_conductivity_at_300_K_without_free_carriers_W_per_m_K": {"pure": 13.0, "1e17 per cm³": 13.0, "1e18 per cm³": 13.0, "1e19 per cm³": 12.9, "1e20 per cm³": 11.6, "1e21 per cm³": 7.27}, "defects_per_cm3_that_lower_it_by": {"a tenth": 8.5e+19, "half": "over 1e21"}, "with_1e20_defects_per_cm3": {"fall_at_300_K_percent": 11, "added_thermal_resistivity_at_300_K_m_K_per_kW": 9.8, "conductivity_at_300_K_with_part_of_the_scattering_W_per_m_K": {"the change of mass alone": 12.3, "the change of the bonds alone": 11.7}, "other_conductivities_W_per_m_K": {"along a, at 300 K": {"pure": 13.2, "with_defects": 11.7}, "along b, at 300 K": {"pure": 14.6, "with_defects": 13.0}, "across a and b, at 300 K": {"pure": 11.4, "with_defects": 10.1}, "at 200 K": {"pure": 21.7, "with_defects": 17.7}, "at 400 K": {"pure": 9.49, "with_defects": 8.73}, "at 600 K": {"pure": 6.31, "with_defects": 6.01}, "with boundaries that limit free paths to 20 nm, at 300 K": {"pure": 5.4, "with_defects": 4.83}, "with boundaries that limit free paths to 100 nm, at 300 K": {"pure": 8.4, "with_defects": 7.33}, "with boundaries that limit free paths to 1000 nm, at 300 K": {"pure": 11.3, "with_defects": 9.92}}, "below_which_half_of_the_heat_is_carried_by_relaxation_times_at_300_K": {"frequency_THz": {"pure": 2.3}, "free_path_nm": {"pure": 41}}, "mean_scattering_rates_of_phonons_at_300_K_per_ns": {"1.5 THz": {"by_the_defects": 1.9, "by_their_mass_alone": 0.61, "by_their_bonds_alone": 1.7, "in_the_pure_crystal": 40}, "2 THz": {"by_the_defects": 5.3, "by_their_mass_alone": 1.9, "by_their_bonds_alone": 6.0, "in_the_pure_crystal": 61}, "3 THz": {"by_the_defects": 28, "by_their_mass_alone": 11, "by_their_bonds_alone": 30, "in_the_pure_crystal": 120}, "4 THz": {"by_the_defects": 65, "by_their_mass_alone": 36, "by_their_bonds_alone": 47, "in_the_pure_crystal": 190}, "6 THz": {"by_the_defects": 86, "by_their_mass_alone": 49, "by_their_bonds_alone": 77, "in_the_pure_crystal": 330}, "8 THz": {"by_the_defects": 92, "by_their_mass_alone": 23, "by_their_bonds_alone": 81, "in_the_pure_crystal": 670}}}, "lowest_resonance": {"frequency_THz": 4.5}, "the_guest's_neighbours": [{"to": "1 O", "distance_Å": 2.18, "stretching_constant_eV_per_Å2": 5.3}, {"to": "1 O", "distance_Å": 2.19, "stretching_constant_eV_per_Å2": 4.9}, {"to": "1 O", "distance_Å": 2.25, "stretching_constant_eV_per_Å2": 3.8}, {"to": "1 O", "distance_Å": 2.31, "stretching_constant_eV_per_Å2": 2.3}, {"to": "2 O", "distance_Å": 2.34, "stretching_constant_eV_per_Å2": 1.9}, {"to": "1 O", "distance_Å": 2.39, "stretching_constant_eV_per_Å2": 1.1}], "Hf's_neighbours_in_the_pure_crystal": [{"to": "1 O", "distance_Å": 2.03, "stretching_constant_eV_per_Å2": 7.2}, {"to": "1 O", "distance_Å": 2.04, "stretching_constant_eV_per_Å2": 6.5}, {"to": "2 O", "distance_Å": 2.12, "stretching_constant_eV_per_Å2": 4.0}, {"to": "1 O", "distance_Å": 2.15, "stretching_constant_eV_per_Å2": 3.6}, {"to": "1 O", "distance_Å": 2.22, "stretching_constant_eV_per_Å2": -0.2}, {"to": "1 O", "distance_Å": 2.23, "stretching_constant_eV_per_Å2": 1.0}], "principal_stiffnesses_against_moving_that_atom_alone_eV_per_Å2": {"Ca": [12.4, 14.7, 15.9], "Hf in the pure crystal": [24.0, 25.2, 25.5]}}, "PBEsol": {"mean_conductivity_at_300_K_without_free_carriers_W_per_m_K": {"pure": 13.2, "1e17 per cm³": 13.2, "1e18 per cm³": 13.2, "1e19 per cm³": 13.0, "1e20 per cm³": 11.6, "1e21 per cm³": 7.2}, "defects_per_cm3_that_lower_it_by": {"a tenth": 8.1e+19, "half": "over 1e21"}, "with_1e20_defects_per_cm3": {"fall_at_300_K_percent": 12, "added_thermal_resistivity_at_300_K_m_K_per_kW": 10, "conductivity_at_300_K_with_part_of_the_scattering_W_per_m_K": {"the change of mass alone": 12.4, "the change of the bonds alone": 11.8}, "other_conductivities_W_per_m_K": {"along a, at 300 K": {"pure": 13.0, "with_defects": 11.4}, "along b, at 300 K": {"pure": 15.4, "with_defects": 13.6}, "across a and b, at 300 K": {"pure": 11.3, "with_defects": 9.92}, "at 200 K": {"pure": 22.2, "with_defects": 17.9}, "at 400 K": {"pure": 9.56, "with_defects": 8.76}, "at 600 K": {"pure": 6.33, "with_defects": 6.01}, "with boundaries that limit free paths to 20 nm, at 300 K": {"pure": 5.37, "with_defects": 4.79}, "with boundaries that limit free paths to 100 nm, at 300 K": {"pure": 8.44, "with_defects": 7.33}, "with boundaries that limit free paths to 1000 nm, at 300 K": {"pure": 11.4, "with_defects": 9.95}}, "below_which_half_of_the_heat_is_carried_by_relaxation_times_at_300_K": {"frequency_THz": {"pure": 2.3}, "free_path_nm": {"pure": 42}}, "mean_scattering_rates_of_phonons_at_300_K_per_ns": {"1.5 THz": {"by_the_defects": 2.2, "by_their_mass_alone": 0.65, "by_their_bonds_alone": 2.2, "in_the_pure_crystal": 40}, "2 THz": {"by_the_defects": 6.3, "by_their_mass_alone": 2.0, "by_their_bonds_alone": 7.9, "in_the_pure_crystal": 60}, "3 THz": {"by_the_defects": 29, "by_their_mass_alone": 11, "by_their_bonds_alone": 32, "in_the_pure_crystal": 120}, "4 THz": {"by_the_defects": 65, "by_their_mass_alone": 36, "by_their_bonds_alone": 48, "in_the_pure_crystal": 180}, "6 THz": {"by_the_defects": 87, "by_their_mass_alone": 50, "by_their_bonds_alone": 75, "in_the_pure_crystal": 320}, "8 THz": {"by_the_defects": 84, "by_their_mass_alone": 25, "by_their_bonds_alone": 71, "in_the_pure_crystal": 670}}}, "lowest_resonance": {"frequency_THz": 4.5}, "the_guest's_neighbours": [{"to": "1 O", "distance_Å": 2.18, "stretching_constant_eV_per_Å2": 5.2}, {"to": "1 O", "distance_Å": 2.19, "stretching_constant_eV_per_Å2": 4.7}, {"to": "1 O", "distance_Å": 2.25, "stretching_constant_eV_per_Å2": 3.8}, {"to": "1 O", "distance_Å": 2.31, "stretching_constant_eV_per_Å2": 2.2}, {"to": "2 O", "distance_Å": 2.33, "stretching_constant_eV_per_Å2": 1.9}, {"to": "1 O", "distance_Å": 2.37, "stretching_constant_eV_per_Å2": 1.4}], "Hf's_neighbours_in_the_pure_crystal": [{"to": "1 O", "distance_Å": 2.03, "stretching_constant_eV_per_Å2": 7.2}, {"to": "1 O", "distance_Å": 2.04, "stretching_constant_eV_per_Å2": 6.7}, {"to": "2 O", "distance_Å": 2.13, "stretching_constant_eV_per_Å2": 4.1}, {"to": "1 O", "distance_Å": 2.15, "stretching_constant_eV_per_Å2": 3.5}, {"to": "1 O", "distance_Å": 2.22, "stretching_constant_eV_per_Å2": 0.3}, {"to": "1 O", "distance_Å": 2.22, "stretching_constant_eV_per_Å2": 1.7}], "principal_stiffnesses_against_moving_that_atom_alone_eV_per_Å2": {"Ca": [12.0, 14.2, 15.2], "Hf in the pure crystal": [23.0, 24.4, 24.5]}}}, "agreement": "At 300 K, 1e20 of these defects per cm³ lower the mean conductivity by 12% in r²SCAN, 11% in HSE06 and 12% in PBEsol. So the methods agree closely on the added resistivity, whose largest value is 1.04 times the smallest. Beside that of the Hf that it replaces, the guest's mean stiffness is 40% lower in r²SCAN, 42% lower in HSE06 and 42% lower in PBEsol. In every method the change of the bonds alone scatters more than that of mass. The lowest resonance is at 4.5 THz in r²SCAN, 4.5 THz in HSE06 and 4.5 THz in PBEsol.", "structure": {"host": {"cell_in_Å": {"r²SCAN": {"a": 5.09, "b": 5.158, "c": 5.266, "β": 99.473}, "HSE06": {"a": 5.091, "b": 5.147, "c": 5.263, "β": 99.523}, "PBEsol": {"a": 5.075, "b": 5.156, "c": 5.243, "β": 99.625}}, "sites_in_r²SCAN": [["Hf", "4e", 0.2237, 0.0417, 0.2922], ["O", "4e", 0.0523, 0.7422, 0.5209], ["O", "4e", 0.4295, 0.1655, 0.6568]], "starting_structure": "a measured one from the Crystallography Open Database"}, "the_guest's_place_in_r²SCAN_as_fractions_of_the_cell": [0.221, 0.032, 0.29], "nearby_atoms_in_r²SCAN_in_Å_from_the_guest_with_x_along_a_and_y_in_the_plane_of_a_and_b": [["Ca", 0.0, 0.0, 0.0], ["O", 1.9, -1.05, 0.32], ["O", 1.19, 1.71, -0.72], ["O", -0.71, -1.52, -1.51], ["O", 0.77, 0.7, 2.07], ["O", -1.17, -1.6, 1.24], ["O", -1.68, 1.24, 1.08], ["O", -1.21, 1.15, -1.71], ["Hf", 2.44, -0.38, 2.16], ["Hf", -2.2, -2.53, -0.43], ["Hf", -2.16, 2.59, -0.42], ["Hf", 0.45, 2.19, -2.56], ["Hf", -2.61, -0.37, 2.16], ["Hf", -0.43, 2.17, 2.6]]}, "notes": {"on all the methods": ["These values are for this defect alone, spread at random, with no clusters or precipitates. The higher concentrations may be far more than the crystal can dissolve.", "A charged defect comes with free carriers or with other defects that balance its charge, and their own scattering is left out, as is any heat that carriers conduct. For a shallow dopant, the free carriers can scatter more than the dopant does.", "The charge's pull on the ions is included only within the supercell. In 16 tests in r²SCAN, carrying it on to 11 Å by Coulomb's law typically raised the added resistivity by about 10% (from −4 to +21%), so it's probably a little low here, unless other charges screen that pull. The rates at the lowest frequencies typically rose by half, and at most nearly threefold, while some others fell. In 56 more tests it moved the lowest resonance by over 10% in about a tenth, and at most by a factor of two.", "Spin–orbit coupling is left out.", "In r²SCAN, the added resistivity at 1e20 per cm³ changes by 0.74% without the finest mesh of wavevectors, by relaxation times, and by 1.1% if the second neighbours' own force constants come from the strain alone.", "One of the pure crystal's shear moduli can be found from its long waves in two ways, which elasticity requires to agree. As speeds of sound, they differ by 9% in r²SCAN, probably from errors in the supercell's most distant force constants. ", "The fit of r²SCAN's third-order constants leaves 9.4% of the cubic forces unexplained, against 3 to 6% in most of our crystals, so the pure crystal's scattering is less sure.", "The pure crystal's own force constants and scattering rates were calculated once beforehand, in 731 core-hours, which the runs below leave out.", "VASP prints its BRMIX warning once in a charged cell's first, rough run, since that starts from neutral atoms' density. That one is harmless."]}, "run_times": ["r²SCAN relaxation in VASP (72 atoms): 589 s on 16 vCPUs (AMD EPYC).", "r²SCAN force constants in VASP, 3 runs (72 atoms): 1,424 to 1,667 s each on 16 vCPUs (AMD EPYC).", "the change in the force constants, and the supercell's stability, 4 runs: 1 to 2 s each on 4 vCPUs (AMD EPYC, Intel Xeon).", "r²SCAN relaxation in VASP, 2 runs (144 atoms): 322 to 1,745 s each on 32 vCPUs (AMD EPYC).", "r²SCAN force constants in VASP, 4 runs (144 atoms): 2,311 to 2,888 s each on 32 vCPUs (AMD EPYC, Intel Xeon).", "the T-matrix, and the Boltzmann equation in phono3py, 3 runs: 152 to 416 s each on 16 vCPUs (AMD EPYC).", "the scattering's phase shifts, for any resonances, 3 runs: 45 to 74 s each on 16 vCPUs (AMD EPYC).", "HSE06 relaxation in VASP (72 atoms): 1,042 s on 16 vCPUs (AMD EPYC).", "HSE06 force constants in VASP, 8 runs (72 atoms): 1,726 to 2,427 s each on 16 vCPUs (AMD EPYC, Intel Xeon).", "PBEsol relaxation in VASP (72 atoms): 136 s on 16 vCPUs (AMD EPYC).", "PBEsol force constants in VASP (72 atoms): 1,522 s on 16 vCPUs (AMD EPYC)."]}